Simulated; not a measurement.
{"formula": "ZrNi4Zn", "space_group": "F-43m", "property": "Raman spectrum", "method": {"name": "harmonic modes at Γ, from force constants by perturbation theory in r²SCAN", "program": "The DFT code, with our own scripts for the modes and their symmetries", "known_error": "In our tests on 8 metals, half of 23 measured Raman lines were met within 2.1%, but three were 13 to 15% off."}, "notes": ["The lines' areas aren't calculated.", "The k-points can move a metal's low modes far: in our tests a denser mesh raised one by half in one metal, and made a large imaginary one real in another."], "caution": "Some of these results are doubtful; see the notes after them.", "values": {"lines_allowed_by_symmetry": 5, "strongest_line_cm-1": null, "strongest_line_percent_of_area": null, "strongest_line_efficiency_1e-9_per_cm_per_sr": null, "total_efficiency_1e-9_per_cm_per_sr": null, "lines": [{"frequency_cm-1": 131, "symmetry": "T2", "kinetic_energy_and_motion": "Zn 59%, Ni 34%"}, {"frequency_cm-1": 187, "symmetry": "T2", "kinetic_energy_and_motion": "Zr 68%, Zn 24%"}, {"frequency_cm-1": 237, "symmetry": "E", "kinetic_energy_and_motion": "Ni 100%"}, {"frequency_cm-1": 295, "symmetry": "T2", "kinetic_energy_and_motion": "Ni 99%"}, {"frequency_cm-1": 386, "symmetry": "A1", "kinetic_energy_and_motion": "Ni 100%"}], "optical_modes_by_where_symmetry_allows_them": {"Raman": "A1 + E", "Raman and infrared": "3T2", "neither Raman nor infrared": "T1"}}, "structure": {"cell": {"a": 6.711}, "sites": [["Zr", "4a", 0, 0, 0], ["Ni", "16e", 0.6241, 0.6241, 0.6241], ["Zn", "4c", 0.25, 0.25, 0.25]], "relaxed_in": "r²SCAN", "starting_structure": "a calculated one from the Materials Project"}, "ground_state": {"method": "r²SCAN", "program": "dft", "energy_above_hull_meV_per_atom": 0, "magnetic_order": "none"}, "notes_on_the_results": {"notes": ["In r²SCAN the crystal has no gap, so any laser would be in resonance.", "A separate calculation of its harmonic spectrum, by frozen waves, found no imaginary mode at its own wavevectors."]}, "run_times": {"this_property": ["r²SCAN DFPT Γ-point phonons with their ground state (6 atoms, 11×11×11 k-mesh): 4.6 min on 16 vCPUs (AMD EPYC)."]}}